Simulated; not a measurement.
{"formula": "TiSnO3", "space_group": "R-3", "property": "Seebeck coefficient against doping and temperature", "of": {"carriers": "electrons"}, "method": {"name": "Boltzmann equation at a constant relaxation time, on r²SCAN's bands with spin–orbit coupling and without rVV10", "program": "The DFT code and BoltzTraP2 26.3.1"}, "notes": ["BoltzTraP2 interpolated the bands from 284 k-points that symmetry leaves distinct, and misses further points near the edges by about 2 meV.", "Each mass is that of one parabolic band with as many electrons and the same conductivity or Seebeck coefficient. Those are of the electrons alone, and count the undoped crystal's own among them.", "The values without an axis are for grains of all orientations side by side.", "While one sign of carrier conducts, the coefficient depends on how the relaxation time changes with energy, and not on its length. The second set of values has scattering in proportion to the density of states, which in doped crystals missed measurements by more, nearly always falling short, and sometimes had the wrong sign.", "Doping only moves the Fermi level in the static crystal's bands, which is crude at 10²¹ per cm³. Phonon drag and polarons are left out, and whether the crystal can be so doped or so heated isn't calculated.", "The remaining notes are on the crystal's structure and ground state.", "The gap in r²SCAN+rVV10 is typically 20 to 30% too narrow, by our tests."], "caution": "Some of these results are doubtful; see the notes after them.", "structure": {"cell": {"a": 5.061, "c": 20.541}, "sites": [["Ti", "6c", 0, 0, 0.1701], ["Sn", "6c", 0, 0, 0.393], ["O", "18f", 0.0012, 0.3554, 0.5519]], "relaxed_in": "r²SCAN+rVV10", "starting_structure": "a calculated one from the Materials Project"}, "values": {"net_doping_per_cm3": [1e+18, 1e+19, 1e+20, 1e+21], "seebeck_coefficient_microvolt_per_K": {"300 K": [-744, -545, -347, -150], "600 K": [-793, -594, -396, -196], "900 K": [-695, -624, -427, -228]}, "seebeck_coefficient_with_scattering_by_density_of_states_microvolt_per_K": {"300 K": [-720, -522, -326, -143], "600 K": [-784, -586, -387, -190], "900 K": [501, -554, -416, -218]}, "seebeck_coefficient_by_axis_microvolt_per_K": {"a": {"300 K": [-748, -550, -351, -154], "600 K": [-797, -599, -400, -201], "900 K": [-685, -630, -433, -234]}, "c": {"300 K": [-736, -538, -340, -142], "600 K": [-784, -585, -387, -187], "900 K": [-716, -612, -414, -215]}}, "conductivity_over_relaxation_time_1e18_per_ohm_m_s": {"300 K": [0.015, 0.15, 1.5, 14], "600 K": [0.011, 0.11, 1.1, 10], "900 K": [0.0099, 0.091, 0.9, 8.5]}, "conductivity_over_relaxation_time_by_axis_1e18_per_ohm_m_s": {"a": {"300 K": [0.014, 0.14, 1.4, 13], "600 K": [0.011, 0.11, 1.1, 11], "900 K": [0.01, 0.093, 0.92, 8.8]}, "c": {"300 K": [0.016, 0.16, 1.6, 14], "600 K": [0.011, 0.11, 1.1, 10], "900 K": [0.0093, 0.087, 0.86, 8.0]}}, "undoped_seebeck_coefficient_microvolt_per_K": {"900 K": 477}, "undoped_seebeck_coefficient_with_scattering_by_density_of_states_microvolt_per_K": {"900 K": 662}, "undoped_seebeck_coefficient_by_axis_microvolt_per_K": {"a": {"900 K": 501}, "c": {"900 K": 402}}, "undoped_conductivity_over_relaxation_time_1e18_per_ohm_m_s": {"900 K": 0.0074}, "undoped_conductivity_over_relaxation_time_by_axis_1e18_per_ohm_m_s": {"a": {"900 K": 0.0084}, "c": {"900 K": 0.0054}}, "undoped_carriers_of_each_sign_per_cm3": {"900 K": 1.2e+17}, "fermi_level_above_the_conduction_band_bottom_eV": {"300 K": [-0.17, -0.11, -0.05, 0.02], "600 K": [-0.38, -0.27, -0.15, -0.01], "900 K": [-0.61, -0.44, -0.26, -0.07]}, "conductivity_mass_in_electron_masses": {"300 K": [1.9, 1.9, 1.9, 2.1], "600 K": [2.5, 2.5, 2.5, 2.7], "900 K": [3.1, 3.1, 3.1, 3.3]}, "seebeck_mass_in_electron_masses": {"300 K": [6.9, 6.9, 6.9, 6.1], "600 K": [5.1, 5.1, 5.0, 4.6], "900 K": [4.3, 4.3, 4.3, 4.1]}, "highest_power_factor_over_relaxation_time_1e10_W_per_m_K2_s": {"300 K": 32, "600 K": 40, "900 K": 44}, "doping_at_that_power_factor_per_cm3": {"300 K": 7e+20, "600 K": 1e+21, "900 K": 1e+21}, "seebeck_coefficient_at_that_power_factor_microvolt_per_K": {"300 K": -182, "600 K": -196, "900 K": -228}, "gap_of_these_bands_eV": 1.24}, "ground_state": {"method": "r²SCAN+rVV10", "program": "dft", "energy_above_hull_meV_per_atom": 27, "magnetic_order": "none"}, "notes_on_the_results": {"notes": ["The undoped crystal's own electrons and holes change the coefficient by 10 μV/K or more up to 10¹⁸ per cm³ at 900 K, and the second set's often at heavier doping and lower temperature too. Those values hang on the gap, and on giving electrons and holes the same relaxation time. r²SCAN usually makes a gap too narrow. HSE06 gives these bands a gap of 1.88 eV.", "The bands have a gap of 1.24 eV, against a gap of 1.25 eV without spin–orbit coupling.", "Within 0.3 eV of their bottom, the conduction bands have minima at a point near k = (0.44, 0.02, 0.1) (6 valleys) and at a point near k = (0.33, 0.27, 1.06) (6 valleys, 0.15 eV higher). Here k is in the reciprocal axes of the conventional cell. Valleys with a barrier of under 15 meV between them count as one.", "The undoped values hang on the gap, and the coefficient above all on the assumption that electrons and holes have the same relaxation time. At 300 and 600 K the gap is too wide for the sums to give them.", "The highest power factor is sought among the dopings of 10¹⁷ to 10²¹ per cm³ that give the coefficient the carriers' own sign, and leave the Fermi level within 0.5 eV of the gap. At 600 and 900 K it is still rising at one of those limits."], "on_the_method": {"known_error": "In our only tests with gaps over 1 eV in r²SCAN, on three oxides and TiCoSb, whose gaps reach 2.2 eV, it fell short of all 14 measured coefficients, typically by a third."}}, "run_times": {"this_property": ["r²SCAN single point, 2 runs (10 atoms): 6 s (81 k-points) and 10 s (256 k-points) on 4 vCPUs (AMD EPYC).", "r²SCAN single point with band energies, 3 runs (10 atoms, 81 k-points): from 8 s (bands at 33 k-points) to 10 s (bands at 69 k-points) on 4 vCPUs (AMD EPYC), summing to 26 s.", "r²SCAN+SOC single point with band energies, 3 runs (10 atoms, 81 k-points): from 12 s (bands at 46 k-points) to 29 s (bands at 210 k-points) on 16 vCPUs (AMD EPYC), summing to 55 s.", "BoltzTraP2, band interpolation and Boltzmann transport (10 atoms, 7 bands, 284 irreducible k-points): 5 s on 4 vCPUs (AMD EPYC).", "BoltzTraP2, band interpolation and search for valleys (10 atoms, 7 bands, 284 irreducible k-points): 3 s on 4 vCPUs (AMD EPYC).", "Together these used 18 vCPU-minutes."]}}